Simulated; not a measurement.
{"material": "amorphous Si₆₉Al₃₁ oxynitride with 65% N", "nominal_atomic_percent": {"Al": 12.96, "N": 37.83, "O": 20.37, "Si": 28.84}, "how_its_cells_were_made": "The learned potential PET-MAD-S 1.6 cooled 6 melts of about 100 atoms (starting temperature 3700 to 4300 K) at 81 to 94 K/ps, with its pressure corrected to DFT's, to 45% of their starting temperature, and then to 300 K in a few ps. VASP, in r²SCAN+rVV10 without spin, then relaxed each glass's atoms and volume at 0 K. Springs kept the hot anions from pairing. So fast a quench leaves more disorder than a real glass has, and the composition may really crystallise or unmix.", "cells": 6, "density": {"method": "The volume that VASP's r²SCAN+rVV10 gave after the learned potential's quench.", "known_error": "It was 4% from the measured density (root mean square) in 45 oxide glasses and dense films.", "g_per_cm3": 2.99}, "thermal_conductivity": {"method": "Calculated by the harmonic theory of Allen and Feldman, in r²SCAN+rVV10 without spin, by our plane-wave PAW DFT code. That relaxed each cell's atoms again at its volume, to 0.003 eV/Å, and found its force constants by perturbation theory, at 500 eV and Γ. They were interpolated to 4×4×4 wavevectors, with the long-ranged forces of the Born charges. A mode's diffusivity sums its couplings to the others by the heat flux, and we gave that sum's delta function a Gaussian's standard deviation of 1.7 to 1.8 meV, which is four spacings of the lower half of the modes. The modes have Bose–Einstein statistics, and the structure is frozen at every temperature. Anharmonicity, the long free paths of sound waves, any electrons' heat and a film's interfaces are left out.", "known_error": "It usually reads low, and it failed its check on films. For about 55 bulk oxide glasses at room temperature, it gave a median 0.8 of the measured value, and 0.65 to 1.1 for eight in ten. About a quarter of those were measured as diffusivities, which we multiplied by our own heat capacities. For 19 oxide and nitride films the median was 0.8 too, but that range was 0.5 to 1.6, and it predicted the changes between one laboratory's films no better than assuming none. In–Zn and In–Ga–Zn oxides read 0.45 to 0.75, and no oxide of Hf or Zr could be checked. Other temperatures are nearly unchecked, and the cold values can be much lower still, as Si₃N₄'s was at 100 K.", "numerical_tests": "In tests on three to fourteen oxide cells each, other k-points, a higher cutoff or HSE06 moved the value at 300 K by under 2%. Twice the atoms moved Al₂O₃'s by 2%, and SiO₂'s by −1 ± 8%. VASP's force constants, with our own sum, agreed within 3% in two cells.", "cautions": ["Some of these results are doubtful; see the notes after them."], "at_300_k_w_per_m_k": 1.33, "its_standard_error_over_the_cells": 0.02, "by_cell_at_300_k_w_per_m_k": {"1": 1.39, "2": 1.25, "3": 1.32, "4": 1.32, "5": 1.33, "6": 1.37}, "thermal_diffusivity_at_300_k_mm2_per_s": 0.619, "by_temperature_w_per_m_k": {"100 K": 0.495, "150 K": 0.796, "200 K": 1.03, "250 K": 1.2, "300 K": 1.33, "400 K": 1.5, "500 K": 1.61, "600 K": 1.67}, "notes_on_the_results": {"cautions": ["In cells 1, 2, 3 and 5, halving or doubling the Gaussian changes the value at 100 K by 12 to 15%."]}}, "minimum_thermal_conductivity": {"method": "Cahill and Pohl's formula, for comparison, with the speeds of sound from Voigt's averages of VASP's r²SCAN+rVV10 elastic constants. For those a learned potential proposed how the ions follow a strain.", "known_error": "For about 75 oxides and nitrides, the value at 300 K was a median 1.0 times the measured one, and 0.7 to 1.6 for eight in ten. Such cells' Young's moduli average about a fifth under the measured ones, so the speeds are probably a tenth low.", "longitudinal_and_transverse_speeds_km_per_s": [8.89, 5.12], "at_300_k_w_per_m_k": 1.5, "at_high_temperature_w_per_m_k": 2.1}, "thermodynamics": {"method": "Our harmonic sums over the same r²SCAN+rVV10 modes of our DFT code, at constant volume.", "known_error": "They weren't checked against measurements. They leave out anharmonicity, expansion, the glass transition and the configurational entropy.", "heat_capacity_j_per_g_k": {"100 K": 0.186, "150 K": 0.343, "200 K": 0.488, "250 K": 0.613, "300 K": 0.717, "400 K": 0.872, "500 K": 0.973, "600 K": 1.04}, "vibrational_entropy_at_300_k_j_per_k_and_mole_of_atoms": 11.2, "zero_point_energy_mev_per_atom": 105.0}, "vibrations": {"method": "Our sums over the same harmonic r²SCAN+rVV10 modes and Allen–Feldman diffusivities of our DFT code, with the cells pooled. A participation ratio is 1 where all atoms share a mode's energy equally.", "known_error": "They weren't checked against measurements. In four cells of various glasses, VASP's wavenumbers agreed within about 5 cm⁻¹ (root mean square). So small a cell describes the lowest band poorly, and overstates a localised mode's participation ratio.", "columns": ["per cent of the modes", "their mean diffusivity in mm²/s", "per cent of the conductivity at 300 K", "their mean participation ratio at Γ", "per cent of the infrared intensity at Γ, by the Born charges of every cell"], "by_wavenumber_per_cm": {"0 to 100": [1.4, 1.89, 7.4, 0.2, 0.2], "100 to 200": [8.2, 0.925, 20.2, 0.45, 0.9], "200 to 300": [12.8, 0.741, 23.4, 0.47, 1.9], "300 to 400": [13.7, 0.667, 20.2, 0.48, 4.2], "400 to 500": [11.8, 0.538, 12.2, 0.47, 7.5], "500 to 600": [9.3, 0.458, 6.9, 0.44, 6.7], "600 to 700": [9.2, 0.339, 4.2, 0.37, 10.5], "700 to 800": [8.5, 0.216, 1.9, 0.27, 15.9], "800 to 900": [8.2, 0.221, 1.5, 0.23, 20.7], "900 to 1000": [7.2, 0.238, 1.1, 0.2, 16.8], "1000 to 1100": [6.0, 0.249, 0.7, 0.16, 9.6], "1100 to 1200": [3.4, 0.209, 0.3, 0.09, 4.7], "1200 to 1300": [0.3, 0.035, 0.0, 0.02, 0.4]}}, "dielectric_response": {"method": "Perturbation theory in r²SCAN+rVV10 by our DFT code, on a shifted 2×2×2 mesh, with the ions' part from the harmonic modes at Γ. One soft mode can dominate that part in a cell, so these are medians over every cell.", "known_error": "These weren't themselves checked against measurements. In 356 oxide cells both constants were a median 2% above those of a method in VASP, whose static constant erred by about 25% against measured oxides. That one was 1.6 to 1.8 times too high for five of nine films with much La or Zr, and only 0.4 to 0.6 of the four highest measured constants, those of Nb₂O₅, SrTa₂O₆, LaLuO₃ and a bismuth borate.", "electronic_dielectric_constant": 3.6, "static_dielectric_constant": 8.41, "mean_born_charges_e": {"Al": 2.81, "N": -2.34, "O": -2.0, "Si": 3.22}}, "run_times": ["r²SCAN+rVV10 relaxation, perturbation theory with a field and Allen–Feldman sums in our DFT code, 6 runs (98 to 103 atoms): 328 to 371 s each on 16 vCPUs (AMD EPYC)."]}